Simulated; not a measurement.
{"formula": "Sr2Zn4SnSi3", "space_group": "P-4m2", "property": "relaxed structure and formation energy", "method": {"name": "r²SCAN", "program": "dft", "known_error": "On alloys and other crystals with few anions or none in our tests, it missed measured formation enthalpies by 0.05 eV per atom and volumes by 1.5% on average. Its competing phases and elements may have used any of our builds. Put on one zero, their energies agreed within 0.13 meV per atom in nine of ten, but about one magnetic run in fifty ended in another state."}, "notes": ["A learned potential took the relaxation's first steps, and DFT finished it. No distortion of lower symmetry was looked for, except any that an order of spins or orbitals brings, so the crystal may be unstable against one.", "The values with spin–orbit coupling rest on a further run, with no atom moved. All the others leave it out.", "The hull is built from a list of measured and predicted phases of these elements, in the same method. Most of those were relaxed by a learned potential and then loosely by DFT, which in a few left the potential's cell as it was.", "The states at the Fermi level are averaged over about 0.1 eV.", "A label such as Zn1 counts that element's sites, in the structure's order.", "Our list of phases has no other structure of this formula, so none was compared.", "r²SCAN puts grey tin, the reference for Sn, about 0.1 eV per atom too far below white tin, the metal (against the real difference in Mehl et al., arXiv:2010.07168). So a metal's formation energy can be about 0.1 eV too high for each Sn atom, as our fit to measured intermetallics also finds, with a wide scatter. That changes its energy above the hull only where elemental Sn is a competing phase."], "structure": {"cell": {"a": 4.371, "c": 10.637}, "sites": [["Sr", "2g", 0, 0.5, 0.238], ["Zn", "1a", 0, 0, 0], ["Zn", "1b", 0.5, 0.5, 0], ["Zn", "2g", 0, 0.5, 0.6456], ["Sn", "1c", 0.5, 0.5, 0.5], ["Si", "1d", 0, 0, 0.5], ["Si", "2g", 0, 0.5, 0.8727]], "relaxed_in": "r²SCAN", "before_relaxation": {"source": "a calculated one from the Alexandria database", "space_group": "P-4m2", "cell": {"a": 4.409, "c": 10.719}, "sites": [["Sr", "2g", 0, 0.5, 0.2373], ["Zn", "1a", 0, 0, 0], ["Zn", "1b", 0.5, 0.5, 0], ["Zn", "2g", 0, 0.5, 0.6468], ["Sn", "1c", 0.5, 0.5, 0.5], ["Si", "1d", 0, 0, 0.5], ["Si", "2g", 0, 0.5, 0.8741]]}}, "values": {"formation_energy_eV_per_atom": -0.328, "energy_above_hull_meV_per_atom": 50, "cohesive_energy_eV_per_atom": 3.0, "band_gap_eV": 0.0, "states_at_fermi_level_per_eV_per_atom": 0.16, "unenhanced_sommerfeld_coefficient_mJ_per_K2_per_mol_of_atoms": 0.37, "density_g_per_cm3": 5.23, "volume_Å3_per_atom": 20.33, "magnetic_order": "none", "formation_energy_with_spin_orbit_eV_per_atom": -0.328, "band_gap_with_spin_orbit_eV": 0.0, "states_at_fermi_level_with_spin_orbit_per_eV_per_atom": 0.16, "dimensions_of_bonding": 3, "is_polar": false, "nearest_neighbours_Å": {"Zn–Si": 2.42, "Zn–Sn": 2.68, "Sr–Si": 3.31}, "neighbours": {"Sr": "6 Si (4 at 3.31 and 2 at 3.54 Å), 8 Zn (4 at 3.33 and 4 at 3.34 Å) and 2 Sn at 3.54 Å [1 more Si at 3.89 Å]", "Zn1 and Zn2": "4 Si at 2.57 Å, 4 Zn at 3.09 Å and 4 Sr at 3.34 Å", "Zn3": "3 Si (1 at 2.42 and 2 at 2.68 Å), 2 Sn at 2.68 Å and 4 Sr at 3.33 Å", "Sn": "4 Zn at 2.68 Å, 4 Si at 3.09 Å and 4 Sr at 3.54 Å [distorted cuboctahedron]", "Si1": "4 Zn at 2.68 Å, 4 Sn at 3.09 Å and 4 Sr at 3.54 Å [distorted cuboctahedron]", "Si2": "5 Zn (1 at 2.42 and 4 at 2.57 Å) and 4 Sr at 3.31 Å [1 more Sr at 3.89 Å]"}, "lowest_mixture_of_other_formulas": [{"formula": "SrZn2Si2", "space_group": "I4/mmm", "share_of_atoms": 0.454, "formation_energy_eV_per_atom": -0.361, "structure_is_by_analogy": true}, {"formula": "SrZnSn", "space_group": "P6_3/mmc", "share_of_atoms": 0.3, "formation_energy_eV_per_atom": -0.62, "structure_is_from": "the Materials Project"}, {"formula": "Sr4Zn51", "space_group": "R-3", "share_of_atoms": 0.128, "formation_energy_eV_per_atom": -0.219, "structure_is_from": "the Materials Project"}, {"formula": "Si", "share_of_atoms": 0.119}], "energy_above_that_mixture_meV_per_atom": 50}, "notes_on_the_results": {"notes": ["The formation energy is relative to fcc Sr (ferromagnetic in r²SCAN, unlike the real metal; the moments lower that metal by about 8 meV per Sr atom), hcp Zn, grey Sn and diamond Si.", "No lower state came from starting with parallel spins.", "It has no gap, as the valence and conduction bands overlap, by at least 0.64 eV.", "With spin–orbit coupling it has no gap, as the valence and conduction bands overlap by at least 0.61 eV. Without it there is none, as they overlap by at least 0.64 eV. The two overlaps come from different k-points, so a change in them needn't all be the coupling's."]}, "run_times": {"relaxation_and_ground_state": ["The learned potential PET-MAD, first guess at the structure, which DFT may not use (10 atoms): 15 s on 4 vCPUs (AMD EPYC).", "r²SCAN single point, 5 runs (10 atoms): from 12 s (192 k-points, light settings) to 27 s (432 k-points) on 4 vCPUs (AMD EPYC), summing to 92 s.", "r²SCAN relaxation (10 atoms, 196 k-points, 5 steps): 12 s on 16 vCPUs (AMD EPYC).", "r²SCAN single point with band energies, 2 runs (10 atoms, 256 k-points): 10 s (bands at 121 k-points) and 16 s (bands at 356 k-points) on 16 vCPUs (AMD EPYC).", "r²SCAN single point with band energies, 2 runs (10 atoms, 256 k-points): 15 s (bands at 6 k-points) and 21 s (bands at 20 k-points) on 4 vCPUs (AMD EPYC).", "r²SCAN single point with density of states (10 atoms, 147 k-points, 1,176-point k-mesh for the density of states): 10 s on 16 vCPUs (AMD EPYC).", "r²SCAN+SOC single point with density of states (10 atoms, 147 k-points, 1,176-point k-mesh for the density of states): 34 s on 16 vCPUs (AMD EPYC).", "r²SCAN+SOC single point with band energies (10 atoms, 147 k-points, bands at 12 k-points): 12 s on 16 vCPUs (AMD EPYC).", "Together these used 35 vCPU-minutes."]}}